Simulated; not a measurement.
{"series": "A molecule breaks one of a surface atom's bonds (the etchant: X₂; the proton's relay: none; the surface: Ge(100)-(2×1), with one X on each dimer atom; the site: 1; the bond: to *GeX (a dimer bond); the atom's end groups: X; the atom's bonds to the solid: 3)", "what_changes": "the halogen X", "about": "These values are gathered from the members' own records, and the series may have further members that aren't given here. A pair of members is compared in the methods that have both. The methods disagree on it if two put it in opposite orders, each by more than any stated margin, and it's otherwise too close to tell if one is within that margin. Signs are counted likewise. A percentage is null where the mean size is within the margin. Agreement between methods doesn't show that they're right.", "quantities": [{"quantity": "the reaction energy, in eV", "methods_and_checks": [{"for": ["F"], "about": "Plane-wave PAW DFT on slabs in VASP 6.6.1, with no zero-point terms. A learned potential proposed the structures, r²SCAN+rVV10 converged them, and any other method is a single point on those. Where 17 saddles from the same search were set against experiments, mostly for small molecules on silicon and metals, r²SCAN+rVV10's energy from the gas was off by 0.38 eV on average (70% of their mean size), and too low in 16. Against seven measured activation energies of eliminations from silanes, halodisilanes and germanes in the gas, r²SCAN+rVV10 with zero-point terms was off by 0.18 eV on average (8%), and missed our mark on the changes between like reactions (0.28 eV off, or about 100% of their mean size). On those molecules ωB97M-V (7%) and CCSD(T) (5%) met our marks. The highest step of one atom's removal didn't predict the measured activation energies of eight whole etches of Si and SiO₂, and missed our mark. Three of those, all by halogens or their atoms, had a stage for which no path to a stable product was found, and the other five were off by 0.8 eV on average (about 80%). These checks, and any counts of repeated searches, are from calculations in our DFT code, another code. The quickest 26 of 28 steps that were searched afresh in both codes had the same sort of outcome, though in one a search found only a part of the path. Their r²SCAN+rVV10 barriers and other energies differed by a mean 0.018 eV (under 2%), and by at most 0.05 eV but for two reaction energies (0.13 and 0.28 eV), whose searches probably found different products. The other 2 weren't compared. RPBE has no dispersion term, so can put a state that dispersion binds, as it does a large adsorbed molecule, far too high. The methods' agreement is therefore also counted without it."}, {"for": ["Br"], "about": "Plane-wave PAW DFT on slabs in VASP 6.6.1, with no zero-point terms. A learned potential proposed the structures, r²SCAN+rVV10 converged them, and any other method is a single point on those. Where 17 saddles from the same search were set against experiments, mostly for small molecules on silicon and metals, r²SCAN+rVV10's energy from the gas was off by 0.38 eV on average (70% of their mean size), and too low in 16. Against seven measured activation energies of eliminations from silanes, halodisilanes and germanes in the gas, r²SCAN+rVV10 with zero-point terms was off by 0.18 eV on average (8%), and missed our mark on the changes between like reactions (0.28 eV off, or about 100% of their mean size). On those molecules ωB97M-V (7%) and CCSD(T) (5%) met our marks. The highest step of one atom's removal didn't predict the measured activation energies of eight whole etches of Si and SiO₂, and missed our mark. Three of those, all by halogens or their atoms, had a stage for which no path to a stable product was found, and the other five were off by 0.8 eV on average (about 80%). These checks, and any counts of repeated searches, are from calculations in our DFT code, another code. The quickest 26 of 28 steps that were searched afresh in both codes had the same sort of outcome, though in one a search found only a part of the path. Their r²SCAN+rVV10 barriers and other energies differed by a mean 0.018 eV (under 2%), and by at most 0.05 eV but for two reaction energies (0.13 and 0.28 eV), whose searches probably found different products. The other 2 weren't compared. RPBE has no dispersion term, so can put a state that dispersion binds, as it does a large adsorbed molecule, far too high. The methods' agreement is therefore also counted without it. A value “on a cluster” is a hybrid's on the slab, corrected to the named method on a cluster that is cut from it, and so isn't independent of that hybrid's."}], "members": [{"member": "F", "note": "Its own record lists a doubt. A search for the etchant's first reaction there has a record of its own.", "r²SCAN+rVV10": -6.86, "HSE06-D3(BJ)": -6.58, "rev-vdW-DF2": -6.42, "RPBE": -5.74}, {"member": "Br", "note": "Its own record lists a doubt.", "r²SCAN+rVV10": -0.5, "HSE06-D3(BJ)": -0.55, "rev-vdW-DF2": -0.63, "RPBE": 1.1, "ωB97M-V on a cluster": -0.45}], "agreement": {"margin": 0.03, "all methods but RPBE and ωB97M-V on a cluster": {"on_each_member's_sign": {"agree": 2, "disagree": 0}, "on_each_pair's_order": {"agree": 1, "disagree": 0}}, "all methods": {"on_each_member's_sign": {"agree": 1, "disagree": 1}, "on_each_pair's_order": {"agree": 1, "disagree": 0}}, "HSE06-D3(BJ) against r²SCAN+rVV10": {"on_each_member's_sign": {"agree": 2, "disagree": 0}, "on_each_pair's_order": {"agree": 1, "disagree": 0}, "mean_difference": 0.115, "mean_absolute_difference_as_percent_of_the_mean_size": 4.5, "mean_absolute_difference_in_changes_between_members_as_percent_of_their_mean_size": 5.2}, "rev-vdW-DF2 against r²SCAN+rVV10": {"on_each_member's_sign": {"agree": 2, "disagree": 0}, "on_each_pair's_order": {"agree": 1, "disagree": 0}, "mean_difference": 0.155, "mean_absolute_difference_as_percent_of_the_mean_size": 7.7, "mean_absolute_difference_in_changes_between_members_as_percent_of_their_mean_size": 9.0}, "RPBE against r²SCAN+rVV10": {"on_each_member's_sign": {"agree": 1, "disagree": 1}, "on_each_pair's_order": {"agree": 1, "disagree": 0}, "mean_difference": 1.36, "mean_absolute_difference_as_percent_of_the_mean_size": 37.0, "mean_absolute_difference_in_changes_between_members_as_percent_of_their_mean_size": 7.5}}}]}